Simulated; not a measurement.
{"material": "amorphous Hf₀.₆Y₀.₄O₁.₈ on SiGe₃", "family": "amorphous insulators on silicon, germanium and other cubic channels", "design": {"channel": "SiGe3", "host": "Hf", "guest": "Y", "share": 0.4, "nitrogen": 0}, "what": "one periodic stack of amorphous Hf₀.₆Y₀.₄O₁.₈ and SiGe₃(001), with two interfaces", "formula": "Hf24Y16Ge64O88Si24", "method": "A stack is periodic, with two abrupt interfaces on SiGe₃(001), and has no native oxide, interlayer, hydrogen or fixed charge. The insulator has just enough extra anions to take the electrons of the faces' cut bonds. The channel is an unstrained, ordered cell of eight atoms, and not a random alloy. The insulator was melted and quenched between the faces by the learned potential PET-MAD, with every mass set to 25 u, under restraints that keep the channel whole, its back bonds free of anions, the anions apart and the film unpolarised. Then r²SCAN relaxed it for up to about eight steps at one k-point, with the channel's inner planes held, and lined up the two sides by the potentials at their atoms. The insulator's edges are medians over 6 cells of the glass alone, which PET-MAD quenched and r²SCAN relaxed. They are from PBE0 with 1/ε∞ of exact exchange, in one snapshot of PET-MAD's zero-point and 300 K vibrations. The channel's edges are HSE06's at r²SCAN's lattice, with the valence edge raised as spin–orbit coupling raises r²SCAN's. The code is our DFT code, but for the channel's lattice and spin–orbit shift and the glass's ε∞, which are VASP's.", "check_against_measurements": {"summary": "This method failed its check, against internal photoemission from one group on 12 channels and photoemission from seven groups on silicon. Between channels, a change in the insulator's conduction edge over the channel's valence edge was 0.68 eV off (root mean square), where 0.5 was allowed and predicting no change gives 0.70. A change of insulator was 0.69 eV off for electrons, against 0.64, and 0.87 for holes, against 0.92. Without silica, both were about twice as far off as predicting no change. Against internal photoemission, the conduction edges of insulators other than silica lay 0.5 eV too low on silicon, on average, and 0.5 eV too high on germanium. Barriers for holes were 0.7 eV too high on average, and Al₂O₃'s and HfO₂'s on silicon 0.9 to 2.3 eV too high. Nine of the alloy channels weren't compared, SiGe among them. The channel's gap, which the barrier for electrons subtracts, is unchecked, as are the density, the permittivity and the bonds.", "properties": {}}, "caveats": ["The potential feels no long-range field, and it sets where the ions near the interface end up, and so the interface's dipole. Melting eight pairs again in r²SCAN moved their mean barriers by up to 0.7 eV, and the standard errors leave that out.", "A stack has a gap if r²SCAN gives it over 0.3 eV at its one k-point. The others are averaged in, and the mean is unsound if they are the majority.", "By our own rule, a cell is partly crystallised if its cations' strongest Bragg peak is over half a perfect crystal's. Glassy ones have 0.15 to 0.4 of it, and some lie between.", "The hybrid's gaps of these glasses can miss those of real films by about 2 eV either way. Silica's is 9.9 eV against a measured 8.9 (Afanas'ev and Stesmans, 2000)."], "this_stack": {"electron_barrier_ev": 2.294, "hole_barrier_ev": 3.116, "r2scan_gap_at_one_k_point_ev": 1.06}, "mean_of_all_stacks": {"electron_barrier_ev": 2.504, "hole_barrier_ev": 2.902, "percent_with_a_gap": 90.0}, "partly_crystallised": false, "strongest_bragg_peak_of_the_cations": 0.333, "mean_atom_of_the_channel_faces": {"bonds_to_insulator_anions": 2.062, "bonds_to_insulator_cations": 0.0, "bonds_along_the_face": 0.0, "share_with_under_four_bonds": 0.0}, "largest_force_left_ev_angstrom": 0.054, "quench_ps": 14.1, "structure_from_learned_potential": {"lattice_angstrom": [[11.229, 0.0, 0.0], [0.0, 11.229, 0.0], [0.0, 0.0, 29.837]], "sites_fractional": [["Ge", 0.9976, 0.9712, 0.4674], ["Ge", 0.274, 0.2817, 0.4685], ["Ge", 0.0222, 0.492, 0.4724], ["Ge", 0.2221, 0.7235, 0.4702], ["Ge", 0.525, 0.0026, 0.4665], ["Ge", 0.7105, 0.2372, 0.4776], ["Ge", 0.5007, 0.4801, 0.4644], ["Ge", 0.7742, 0.7646, 0.4883], ["Ge", 0.3709, 0.1166, 0.4258], ["Ge", 0.3753, 0.6215, 0.4242], ["Ge", 0.8707, 0.1271, 0.4307], ["Ge", 0.8708, 0.6171, 0.4323], ["Si", 0.1366, 0.3818, 0.419], ["Si", 0.1238, 0.8601, 0.4185], ["Si", 0.6274, 0.3635, 0.4185], ["Si", 0.6483, 0.8703, 0.4258], ["Si", 0.2465, 0.9955, 0.3775], ["Si", 0.2541, 0.5046, 0.3746], ["Si", 0.7566, 0.001, 0.3785], ["Si", 0.7506, 0.4984, 0.3789], ["Ge", 0.0006, 0.2497, 0.3796], ["Ge", 0.9898, 0.7394, 0.3772], ["Ge", 0.4944, 0.2432, 0.376], ["Ge", 0.5069, 0.7538, 0.38], ["Ge", 0.1264, 0.1236, 0.3293], ["Ge", 0.3736, 0.3764, 0.3293], ["Ge", 0.1264, 0.6236, 0.3293], ["Ge", 0.3736, 0.8764, 0.3293], ["Ge", 0.6264, 0.1236, 0.3293], ["Ge", 0.8736, 0.3764, 0.3293], ["Ge", 0.6264, 0.6236, 0.3293], ["Ge", 0.8736, 0.8764, 0.3293], ["Ge", 0.0014, 0.9986, 0.2812], ["Ge", 0.2486, 0.2514, 0.2812], ["Ge", 0.0014, 0.4986, 0.2812], ["Ge", 0.2486, 0.7514, 0.2812], ["Ge", 0.5014, 0.9986, 0.2812], ["Ge", 0.7486, 0.2514, 0.2812], ["Ge", 0.5014, 0.4986, 0.2812], ["Ge", 0.7486, 0.7514, 0.2812], ["Ge", 0.3736, 0.1236, 0.2342], ["Ge", 0.3736, 0.6236, 0.2342], ["Ge", 0.8736, 0.1236, 0.2342], ["Ge", 0.8736, 0.6236, 0.2342], ["Si", 0.1264, 0.3764, 0.2342], ["Si", 0.1264, 0.8764, 0.2342], ["Si", 0.6264, 0.3764, 0.2342], ["Si", 0.6264, 0.8764, 0.2342], ["Si", 0.2486, 0.9986, 0.1882], ["Si", 0.2486, 0.4986, 0.1882], ["Si", 0.7486, 0.9986, 0.1882], ["Si", 0.7486, 0.4986, 0.1882], ["Ge", 0.0014, 0.2514, 0.1882], ["Ge", 0.0014, 0.7514, 0.1882], ["Ge", 0.5014, 0.2514, 0.1882], ["Ge", 0.5014, 0.7514, 0.1882], ["Ge", 0.1264, 0.1236, 0.1411], ["Ge", 0.3736, 0.3764, 0.1411], ["Ge", 0.1264, 0.6236, 0.1411], ["Ge", 0.3736, 0.8764, 0.1411], ["Ge", 0.6264, 0.1236, 0.1411], ["Ge", 0.8736, 0.3764, 0.1411], ["Ge", 0.6264, 0.6236, 0.1411], ["Ge", 0.8736, 0.8764, 0.1411], ["Ge", 0.0012, 0.0, 0.0926], ["Ge", 0.251, 0.2513, 0.0937], ["Ge", 0.0021, 0.5046, 0.0927], ["Ge", 0.2487, 0.7491, 0.0913], ["Ge", 0.5044, 0.0039, 0.0903], ["Ge", 0.7487, 0.2497, 0.0902], ["Ge", 0.5031, 0.4996, 0.0928], ["Ge", 0.7493, 0.7554, 0.0924], ["Ge", 0.3684, 0.1262, 0.0433], ["Ge", 0.3846, 0.6279, 0.0453], ["Ge", 0.8778, 0.122, 0.0439], ["Ge", 0.8762, 0.6311, 0.0451], ["Si", 0.1406, 0.3899, 0.0503], ["Si", 0.1296, 0.8831, 0.0454], ["Si", 0.6306, 0.3853, 0.044], ["Si", 0.6396, 0.8874, 0.0436], ["Si", 0.2787, 0.9697, 0.9992], ["Si", 0.271, 0.4958, 0.0005], ["Si", 0.7748, 0.989, 0.9925], ["Si", 0.7309, 0.5344, 0.0005], ["Ge", 0.0165, 0.2611, 0.009], ["Ge", 0.9838, 0.7827, 0.9976], ["Ge", 0.4741, 0.2852, 0.0001], ["Ge", 0.5075, 0.7647, 0.0002], ["O", 0.2461, 0.7371, 0.7751], ["O", 0.7727, 0.5123, 0.8653], ["O", 0.3903, 0.8767, 0.8193], ["O", 0.3713, 0.8746, 0.5987], ["Hf", 0.9207, 0.987, 0.5659], ["O", 0.6712, 0.2613, 0.6675], ["O", 0.5946, 0.6735, 0.6062], ["O", 0.0728, 0.766, 0.8582], ["Hf", 0.825, 0.6555, 0.727], ["O", 0.4042, 0.3677, 0.4909], ["O", 0.2105, 0.0154, 0.8614], ["O", 0.5693, 0.7482, 0.8527], ["O", 0.0345, 0.2746, 0.8968], ["O", 0.1134, 0.067, 0.5977], ["Hf", 0.7675, 0.8501, 0.8071], ["Y", 0.5659, 0.1052, 0.7933], ["Y", 0.2896, 0.9045, 0.7197], ["Y", 0.4255, 0.7312, 0.6396], ["Hf", 0.9104, 0.5436, 0.8207], ["Hf", 0.1558, 0.6219, 0.7325], ["Y", 0.2548, 0.4271, 0.6561], ["O", 0.9564, 0.3633, 0.8254], ["Hf", 0.6312, 0.1494, 0.9008], ["O", 0.9038, 0.8926, 0.6239], ["Y", 0.5272, 0.9808, 0.5735], ["O", 0.3568, 0.0739, 0.5506], ["O", 0.6728, 0.7254, 0.7565], ["O", 0.6316, 0.6333, 0.9871], ["O", 0.259, 0.2444, 0.8781], ["O", 0.7961, 0.796, 0.8779], ["O", 0.2625, 0.4878, 0.8825], ["O", 0.4684, 0.8066, 0.7138], ["O", 0.0662, 0.5335, 0.7836], ["Hf", 0.7361, 0.8009, 0.6104], ["O", 0.5276, 0.2833, 0.8565], ["Y", 0.1574, 0.6369, 0.5754], ["O", 0.2433, 0.9977, 0.9483], ["O", 0.8144, 0.9222, 0.7444], ["O", 0.5116, 0.0242, 0.8845], ["Hf", 0.4553, 0.8569, 0.884], ["O", 0.3117, 0.5876, 0.6167], ["O", 0.5376, 0.1588, 0.6049], ["Hf", 0.6428, 0.8855, 0.7128], ["O", 0.1264, 0.1846, 0.978], ["O", 0.5363, 0.4957, 0.8888], ["Hf", 0.6431, 0.537, 0.566], ["O", 0.1581, 0.2395, 0.7028], ["O", 0.7387, 0.9435, 0.5688], ["O", 0.7591, 0.7571, 0.6777], ["O", 0.7099, 0.0593, 0.9519], ["O", 0.0726, 1.0, 0.5191], ["O", 0.8983, 0.2103, 0.7411], ["O", 0.2985, 0.5145, 0.725], ["Y", 0.7468, 0.2797, 0.5976], ["Y", 0.4881, 0.722, 0.7845], ["O", 0.9312, 0.3081, 0.6281], ["Hf", 0.2354, 0.1368, 0.8118], ["O", 0.6131, 0.302, 0.7748], ["O", 0.9881, 0.042, 0.9044], ["O", 0.2188, 0.3314, 0.7975], ["Hf", 0.8867, 0.3991, 0.9136], ["Hf", 0.0457, 0.8102, 0.6551], ["O", 0.106, 0.4534, 0.6], ["O", 0.9174, 0.9517, 0.8258], ["O", 0.5119, 0.2555, 0.9421], ["O", 0.8911, 0.8804, 0.5008], ["Hf", 0.235, 0.9476, 0.5606], ["O", 0.9953, 0.657, 0.6216], ["O", 0.5231, 0.7769, 0.9399], ["O", 0.7209, 0.3232, 0.5251], ["Hf", 0.1337, 0.3796, 0.8551], ["O", 0.9946, 0.7161, 0.7138], ["Hf", 0.1616, 0.6451, 0.9054], ["O", 0.7569, 0.7091, 0.5437], ["Hf", 0.9505, 0.8693, 0.8907], ["Hf", 0.416, 0.3741, 0.8996], ["O", 0.987, 0.3961, 0.5152], ["Hf", 0.6304, 0.4288, 0.8257], ["Y", 0.0584, 0.2748, 0.5674], ["O", 0.4223, 0.3151, 0.6907], ["O", 0.6058, 0.8967, 0.642], ["Y", 0.9824, 0.0292, 0.7496], ["O", 0.4945, 0.901, 0.5084], ["O", 0.8376, 0.5, 0.6942], ["O", 0.1361, 0.8272, 0.5981], ["O", 0.7754, 0.4863, 0.7793], ["O", 0.061, 0.1616, 0.801], ["O", 0.1978, 0.578, 0.9656], ["O", 0.2143, 0.7516, 0.6839], ["Hf", 0.2143, 0.8514, 0.8268], ["O", 0.8718, 0.8889, 0.9718], ["O", 0.5046, 0.5174, 0.7951], ["Y", 0.6614, 0.6486, 0.909], ["O", 0.0235, 0.5241, 0.8832], ["O", 0.7768, 0.2722, 0.895], ["O", 0.9294, 0.354, 0.9746], ["O", 0.3497, 0.0569, 0.6754], ["O", 0.2462, 0.7917, 0.522], ["O", 0.3828, 0.8738, 0.9992], ["Y", 0.4034, 0.2649, 0.5625], ["Y", 0.3972, 0.3681, 0.7591], ["O", 0.0355, 0.7546, 0.9408], ["O", 0.8855, 0.1523, 0.5639], ["O", 0.5432, 0.4041, 0.5833], ["O", 0.1255, 0.6068, 0.4964], ["O", 0.2635, 0.2598, 0.6161], ["O", 0.3633, 0.4003, 0.9725], ["O", 0.219, 0.264, 0.5226], ["O", 0.5872, 0.0626, 0.7177], ["O", 0.1862, 0.9785, 0.7764], ["O", 0.6083, 0.916, 0.7853], ["Hf", 0.949, 0.4827, 0.6376], ["O", 0.0815, 0.4814, 0.6918], ["Y", 0.9033, 0.1605, 0.8484], ["Y", 0.0533, 0.3369, 0.7501], ["Hf", 0.5139, 0.1738, 0.6713], ["O", 0.7907, 0.482, 0.5982], ["O", 0.3857, 0.1636, 0.7792], ["O", 0.1014, 0.9756, 0.689], ["Y", 0.7577, 0.3327, 0.7245], ["Hf", 0.1959, 0.1254, 0.6555], ["O", 0.6032, 0.1235, 0.4961], ["Hf", 0.1469, 0.1229, 0.9166], ["O", 0.7157, 0.0975, 0.8434], ["O", 0.7826, 0.5142, 0.9499], ["O", 0.5823, 0.5628, 0.503], ["O", 0.291, 0.7608, 0.8861], ["O", 0.8745, 0.7042, 0.7938]]}, "structure_after_r2scan": {"lattice_angstrom": [[11.229, 0.0, 0.0], [0.0, 11.229, 0.0], [0.0, 0.0, 29.837]], "sites_fractional": [["Ge", 0.9899, 0.9682, 0.4662], ["Ge", 0.2671, 0.2776, 0.4668], ["Ge", 0.0169, 0.4885, 0.4701], ["Ge", 0.2143, 0.7216, 0.4677], ["Ge", 0.522, 0.0041, 0.4658], ["Ge", 0.7024, 0.2402, 0.4782], ["Ge", 0.4892, 0.4758, 0.4635], ["Ge", 0.7669, 0.7617, 0.4859], ["Ge", 0.3663, 0.1139, 0.4258], ["Ge", 0.3702, 0.6215, 0.4242], ["Ge", 0.8662, 0.1281, 0.4323], ["Ge", 0.8655, 0.6137, 0.4322], ["Si", 0.1331, 0.3803, 0.4178], ["Si", 0.1177, 0.8601, 0.4177], ["Si", 0.6213, 0.3641, 0.4187], ["Si", 0.6438, 0.8725, 0.4252], ["Si", 0.2444, 0.994, 0.3767], ["Si", 0.2523, 0.5033, 0.3739], ["Si", 0.7559, 0.0007, 0.3781], ["Si", 0.7472, 0.4963, 0.3782], ["Ge", 0.9979, 0.2473, 0.379], ["Ge", 0.9862, 0.7363, 0.3766], ["Ge", 0.4917, 0.2407, 0.3757], ["Ge", 0.5049, 0.7528, 0.3795], ["Ge", 0.1264, 0.1236, 0.3293], ["Ge", 0.3736, 0.3764, 0.3293], ["Ge", 0.1264, 0.6236, 0.3293], ["Ge", 0.3736, 0.8764, 0.3293], ["Ge", 0.6264, 0.1236, 0.3293], ["Ge", 0.8736, 0.3764, 0.3293], ["Ge", 0.6264, 0.6236, 0.3293], ["Ge", 0.8736, 0.8764, 0.3293], ["Ge", 0.0014, 0.9986, 0.2812], ["Ge", 0.2486, 0.2514, 0.2812], ["Ge", 0.0014, 0.4986, 0.2812], ["Ge", 0.2486, 0.7514, 0.2812], ["Ge", 0.5014, 0.9986, 0.2812], ["Ge", 0.7486, 0.2514, 0.2812], ["Ge", 0.5014, 0.4986, 0.2812], ["Ge", 0.7486, 0.7514, 0.2812], ["Ge", 0.3736, 0.1236, 0.2342], ["Ge", 0.3736, 0.6236, 0.2342], ["Ge", 0.8736, 0.1236, 0.2342], ["Ge", 0.8736, 0.6236, 0.2342], ["Si", 0.1264, 0.3764, 0.2342], ["Si", 0.1264, 0.8764, 0.2342], ["Si", 0.6264, 0.3764, 0.2342], ["Si", 0.6264, 0.8764, 0.2342], ["Si", 0.2486, 0.9986, 0.1882], ["Si", 0.2486, 0.4986, 0.1882], ["Si", 0.7486, 0.9986, 0.1882], ["Si", 0.7486, 0.4986, 0.1882], ["Ge", 0.0014, 0.2514, 0.1882], ["Ge", 0.0014, 0.7514, 0.1882], ["Ge", 0.5014, 0.2514, 0.1882], ["Ge", 0.5014, 0.7514, 0.1882], ["Ge", 0.1264, 0.1236, 0.1411], ["Ge", 0.3736, 0.3764, 0.1411], ["Ge", 0.1264, 0.6236, 0.1411], ["Ge", 0.3736, 0.8764, 0.1411], ["Ge", 0.6264, 0.1236, 0.1411], ["Ge", 0.8736, 0.3764, 0.1411], ["Ge", 0.6264, 0.6236, 0.1411], ["Ge", 0.8736, 0.8764, 0.1411], ["Ge", 0.9974, 0.002, 0.0923], ["Ge", 0.249, 0.2523, 0.0941], ["Ge", 0.0005, 0.5049, 0.093], ["Ge", 0.2455, 0.7511, 0.091], ["Ge", 0.5022, 0.005, 0.0906], ["Ge", 0.7465, 0.2502, 0.0904], ["Ge", 0.5003, 0.501, 0.093], ["Ge", 0.7486, 0.7551, 0.0924], ["Ge", 0.3645, 0.1271, 0.043], ["Ge", 0.3784, 0.6267, 0.0446], ["Ge", 0.8708, 0.1212, 0.0423], ["Ge", 0.8733, 0.6286, 0.0441], ["Si", 0.1348, 0.3865, 0.0499], ["Si", 0.1239, 0.8845, 0.0442], ["Si", 0.6257, 0.3848, 0.0436], ["Si", 0.6337, 0.8847, 0.0439], ["Si", 0.2744, 0.9722, 0.9986], ["Si", 0.2626, 0.4938, 0.0006], ["Si", 0.7645, 0.9851, 0.9922], ["Si", 0.7242, 0.5341, 0.0005], ["Ge", 0.0122, 0.2579, 0.0084], ["Ge", 0.9765, 0.782, 0.9974], ["Ge", 0.4686, 0.2846, 0.0001], ["Ge", 0.5012, 0.7645, 0.0003], ["O", 0.2296, 0.7286, 0.7734], ["O", 0.7574, 0.5014, 0.865], ["O", 0.3766, 0.8689, 0.8176], ["O", 0.3592, 0.863, 0.5985], ["Hf", 0.9102, 0.9781, 0.5643], ["O", 0.6542, 0.2475, 0.6669], ["O", 0.5855, 0.6581, 0.604], ["O", 0.0588, 0.76, 0.8574], ["Hf", 0.812, 0.641, 0.7248], ["O", 0.3947, 0.3623, 0.4902], ["O", 0.1993, 0.0082, 0.8595], ["O", 0.55, 0.7363, 0.8528], ["O", 0.024, 0.2684, 0.8949], ["O", 0.0945, 0.0503, 0.5977], ["Hf", 0.7616, 0.8404, 0.8038], ["Y", 0.5497, 0.09, 0.793], ["Y", 0.2719, 0.8879, 0.7173], ["Y", 0.4179, 0.7188, 0.638], ["Hf", 0.8941, 0.5342, 0.8202], ["Hf", 0.1446, 0.6076, 0.7315], ["Y", 0.2502, 0.4242, 0.6529], ["O", 0.9412, 0.3552, 0.8239], ["Hf", 0.618, 0.1437, 0.8999], ["O", 0.8928, 0.8766, 0.621], ["Y", 0.5141, 0.9688, 0.5735], ["O", 0.3422, 0.0617, 0.5502], ["O", 0.6589, 0.7129, 0.7532], ["O", 0.6269, 0.6348, 0.9868], ["O", 0.2473, 0.2394, 0.8754], ["O", 0.7839, 0.7822, 0.8762], ["O", 0.2475, 0.4814, 0.8813], ["O", 0.4549, 0.7961, 0.7123], ["O", 0.0531, 0.5223, 0.7834], ["Hf", 0.7254, 0.7885, 0.6074], ["O", 0.5134, 0.2771, 0.8573], ["Y", 0.1437, 0.6229, 0.5724], ["O", 0.2464, 0.0007, 0.9468], ["O", 0.8052, 0.9119, 0.7418], ["O", 0.5025, 0.0161, 0.881], ["Hf", 0.441, 0.8494, 0.8826], ["O", 0.3014, 0.5787, 0.6128], ["O", 0.5182, 0.1455, 0.6052], ["Hf", 0.6308, 0.8716, 0.7108], ["O", 0.1171, 0.1774, 0.9764], ["O", 0.5211, 0.4893, 0.8887], ["Hf", 0.6306, 0.5162, 0.5654], ["O", 0.1053, 0.1839, 0.7089], ["O", 0.7264, 0.9371, 0.5688], ["O", 0.7499, 0.7417, 0.6749], ["O", 0.6959, 0.0495, 0.9511], ["O", 0.0638, 0.9931, 0.5183], ["O", 0.8705, 0.2036, 0.7449], ["O", 0.2914, 0.5068, 0.7229], ["Y", 0.7397, 0.2633, 0.5981], ["Y", 0.4756, 0.7136, 0.7835], ["O", 0.9241, 0.2914, 0.6271], ["Hf", 0.2196, 0.1286, 0.8092], ["O", 0.5897, 0.2943, 0.7745], ["O", 0.9796, 0.0333, 0.9037], ["O", 0.2016, 0.3217, 0.7941], ["Hf", 0.8759, 0.3913, 0.9137], ["Hf", 0.0314, 0.7913, 0.653], ["O", 0.0965, 0.442, 0.599], ["O", 0.9007, 0.9442, 0.8266], ["O", 0.5004, 0.2496, 0.9422], ["O", 0.8821, 0.8771, 0.4993], ["Hf", 0.2216, 0.934, 0.5602], ["O", 0.9811, 0.6391, 0.6191], ["O", 0.5099, 0.7744, 0.9396], ["O", 0.7097, 0.3254, 0.5268], ["Hf", 0.1205, 0.3738, 0.8526], ["O", 0.9825, 0.6954, 0.7114], ["Hf", 0.1483, 0.6378, 0.9044], ["O", 0.7499, 0.7036, 0.541], ["Hf", 0.9358, 0.8614, 0.8901], ["Hf", 0.4012, 0.3675, 0.8996], ["O", 0.9833, 0.3965, 0.5145], ["Hf", 0.6137, 0.4211, 0.8258], ["Y", 0.0498, 0.2662, 0.5652], ["O", 0.4018, 0.301, 0.6898], ["O", 0.5925, 0.8801, 0.6406], ["Y", 0.976, 0.032, 0.744], ["O", 0.4931, 0.8994, 0.5068], ["O", 0.8337, 0.4808, 0.6956], ["O", 0.1234, 0.81, 0.5961], ["O", 0.7571, 0.4769, 0.7792], ["O", 0.0447, 0.1522, 0.8009], ["O", 0.1889, 0.5727, 0.9648], ["O", 0.2011, 0.7319, 0.6817], ["Hf", 0.2001, 0.8443, 0.8252], ["O", 0.8615, 0.8847, 0.9717], ["O", 0.4891, 0.5099, 0.7952], ["Y", 0.6475, 0.6419, 0.9083], ["O", 0.0089, 0.5175, 0.882], ["O", 0.7675, 0.2611, 0.8978], ["O", 0.9276, 0.354, 0.9741], ["O", 0.3298, 0.0464, 0.6747], ["O", 0.2401, 0.7877, 0.5197], ["O", 0.3759, 0.8737, 0.0016], ["Y", 0.3867, 0.2516, 0.5622], ["Y", 0.3847, 0.3589, 0.7586], ["O", 0.0244, 0.7485, 0.9406], ["O", 0.875, 0.1437, 0.5608], ["O", 0.5223, 0.3928, 0.5839], ["O", 0.1182, 0.6052, 0.4936], ["O", 0.24, 0.2479, 0.617], ["O", 0.3556, 0.398, 0.9731], ["O", 0.2098, 0.2555, 0.5207], ["O", 0.571, 0.0477, 0.7167], ["O", 0.1715, 0.9696, 0.7742], ["O", 0.5991, 0.902, 0.7847], ["Hf", 0.9395, 0.4665, 0.6371], ["O", 0.0766, 0.4596, 0.6908], ["Y", 0.8898, 0.1524, 0.8472], ["Y", 0.0292, 0.3258, 0.7496], ["Hf", 0.4961, 0.1599, 0.6711], ["O", 0.7778, 0.4641, 0.6004], ["O", 0.3713, 0.1547, 0.7778], ["O", 0.0883, 0.9508, 0.6859], ["Y", 0.7342, 0.3228, 0.7249], ["Hf", 0.1736, 0.1099, 0.6551], ["O", 0.5944, 0.1278, 0.4957], ["Hf", 0.1368, 0.1171, 0.9148], ["O", 0.7002, 0.1006, 0.8414], ["O", 0.7716, 0.5072, 0.9499], ["O", 0.5687, 0.5535, 0.5039], ["O", 0.2764, 0.7546, 0.8849], ["O", 0.863, 0.6927, 0.7907]]}, "definitions": "The barrier for holes is the channel's valence edge less the insulator's, and that for electrons is the insulator's conduction edge less the channel's. By our own rule, the glass's valence edge passes over one filled level for every 20 anions, which in oxides usually puts it 0.2 to 0.7 eV under the highest, and with nitrogen can put it further. Its conduction edge passes over up to as many empty levels that are spread over fewer than ten atoms.", "run_times": ["r²SCAN and HSE06 on the channel's crystal in our DFT code (8 atoms): 227 s on 16 vCPUs (AMD EPYC).", "melt, quench and vibrations of the glass with PET-MAD, 6 runs (98 atoms): 840 to 2,574 s each on 4 vCPUs (AMD EPYC, Intel Xeon).", "r²SCAN relaxation of the glass in our DFT code, 6 runs (98 atoms): 110 to 1,325 s each on 16 vCPUs (AMD EPYC, Intel Xeon).", "levels of the glass in our DFT code, once with HSE06 and twice with dielectric-dependent PBE0, 6 runs (98 atoms): 412 to 1,794 s each on 16 vCPUs (AMD EPYC, Intel Xeon).", "melt and quench of the insulator on the channel with PET-MAD, 10 runs (216 atoms): 558 to 993 s each on 16 vCPUs (AMD EPYC, Intel Xeon).", "r²SCAN relaxation of the stack in our DFT code, 10 runs (216 atoms): 238 to 813 s each on 16 vCPUs (AMD EPYC, Intel Xeon)."]}